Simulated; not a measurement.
{"formula": "MoFePt4", "space_group": "C2/m", "property": "altermagnetism and spin splitting", "method": {"name": "r²SCAN", "program": "dft", "known_error": "Its classing of a given order agreed with a second analysis for all 137 antiferromagnets in our tests, so it is as sure as the calculated order and structure."}, "notes": ["The values leave out spin–orbit coupling.", "The remaining notes are on the crystal's structure and ground state.", "r²SCAN puts the magnetic metals Cr, Fe and Co too low in energy beside many of their compounds, so one that has been made can seem unstable, most of all where that element is among its competing phases.", "r²SCAN can give a metal moments that are too large, or that the real one lacks, and can choose the wrong order."], "values": {"is_altermagnet": false, "largest_spin_moment_within_a_sphere_μB": 3.34}, "structure": {"cell": {"a": 4.739, "b": 8.366, "c": 4.748, "beta": 109.26}, "sites": [["Mo", "2a", 0, 0, 0], ["Fe", "2d", 0, 0.5, 0.5], ["Pt", "4g", 0, 0.337, 0], ["Pt", "4h", 0, 0.1609, 0.5]], "relaxed_in": "r²SCAN", "starting_structure": "a calculated one from the Alexandria database"}, "ground_state": {"method": "r²SCAN", "program": "dft", "energy_above_hull_meV_per_atom": 42, "magnetic_order": "antiferromagnetic"}, "notes_on_the_results": {"notes": ["In the calculated order, spins are parallel out to 4.74 Å, and opposed in half of the Fe–Fe pairs at 4.81 Å and in none at 5.49 Å. The real crystal's pattern can be another.", "It isn't an altermagnet, since a translation takes one spin's atoms to the other's, which makes the two spins' bands the same at every k-point. None of the orders that were searched is one."]}}